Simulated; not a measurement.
{"property": "formation energy and charge levels of a defect in a 2D semiconductor or insulator", "host": "monolayer PtSe₂ (1T)", "formula": "PtSe2", "defect": "an interstitial of Cr inside the layer", "symbol": "Cr_i", "series": ["Interstitials in monolayer PtSe₂, with what is put in changing", "Monolayers with Cr as an interstitial, with the host changing"], "method": "Plane-wave PAW DFT in our DFT code, on a free-standing monolayer that repeats only in its plane, with no symmetry and no vibrations. r²SCAN+rVV10 made 132 rough relaxations in a cell of 36 sites at one k-point, from different sites, remade bonds, random moves and net spins, and from the lowest neutral shapes among 120 relaxations in a learned potential. The search had no starts from the learned potential PET-MAD. In 3,051 other cases its starts gave a neutral form over 0.1 eV (4% of a typical gap) below the other first starts' in 1.0%, and such a form of another defect in 2.4%. That test covered only neutral states. r²SCAN+rVV10 relaxed the lowest few at each charge in the main cell of 75 sites at Γ, and HSE06, which has no dispersion here, relaxed the lowest few of those, and each charge's shape at the next. r²SCAN+rVV10 also tried HSE06's lowest. rev-vdW-DF2 relaxed only r²SCAN+rVV10's lowest, or failing that HSE06's. Each of these three functionals has its own lattice, which is held. Forces were brought under 0.025 eV/Å. The charges from −2 to +2 were tried. The screened hybrid is a single point on HSE06's structure. It is r²SCAN with a share of exact exchange that follows the sheet's calculated screening, from 6% at short range to 100% at long range. Spin–orbit coupling is only in the values that name it, which are single points with any moment along the normal. Each listed charge's lowest state in the main cell was tested by our DFT code's search for lower electronic states. A charged cell is corrected to a lone defect by our own form of the dielectric-slab correction (after Komsa and others, Phys. Rev. X 4, 031044), with r²SCAN+rVV10's static polarisabilities and the far atoms' potentials.", "lab_check_and_known_error": "This kind missed its lab check for levels, sites and ionisation energies, and passed it for the type of doping. The levels were measured by tunnelling in Mo and W dichalcogenides on substrates, while these sheets are free, and are themselves uncertain by 0.1 to 0.35 eV. With spin–orbit shifts added, HSE06's one-electron levels missed 21 measured depths by 0.30 eV on average (14% of the gap, against a mark of 10%), mostly by being shallower, and ordered 87% of clearly different pairs rightly. Its charge transition levels missed 12 by 0.29 eV (15%), the screened hybrid's by 0.27 (14%), and both ordered only 55% rightly. HSE06 had the measured type of doping in 24 of 26 cases, and the site, shape or spin in 10 of 14, some of them measured on thicker crystals, and two hosts' ionisation energies missed by 3% on average. Before doubtful measurements were set aside those were 25 of 29, 10 of 15 and, for three hosts, 6%. No formation energy was checked against a measurement. In r²SCAN+rVV10, and mostly in Mo and W dichalcogenides, a cell about twice as large moved formation energies and levels by 0.02 eV on average (under 1% of the mean energy or gap), though a shallow carrier's can move by 0.2. In that functional VASP repeated 49 formation energies to 0.02 eV on average (0.7% of their mean size), and 99 levels to under 0.01 eV (0.3% of the gap). In 59 cases from across this kind, a search with three times the starts found an HSE06 state that was over 0.1 eV lower (4% of a typical gap) at 10 of 195 charges, by up to 0.85 eV, though at none in a Mo or W dichalcogenide.", "definitions": "A defect counts as named while its guests stay near their sites and no other atom leaves its own by most of a bond. Other defects of the same atoms, such as swaps, weren't searched in full. Charge transition levels are thermodynamic, between the lowest shapes and spins found at each charge, and include the weakly screened energy of charging a sheet in vacuum. Of the band gaps, only the screened hybrid's and G₀W₀'s have that energy too, so a level just beyond another method's edge (a negative depth) can be inside a free sheet's gap. The screened hybrid's depths can be a few tenths of an eV too large, as its gap is mostly wider than G₀W₀'s and lacks spin–orbit coupling. A substrate or a dielectric would narrow the gap, and make donors and acceptors shallower. A carrier spreads over the cell if its mean weight on the outer half of the atoms is over 60% of that on all. A charge that is only such a carrier isn't counted, and a method that doesn't hold a charge has no value for its levels. A defect that is positive at mid-gap acts as a donor, and one that is negative as an acceptor, while a neutral one may still be a deep trap. There two charges are given where a level lies within 0.1 eV, and a neutral defect's spread carrier counts as given up. The screening length is 2π times the in-plane polarisability. One-electron levels are Kohn–Sham eigenvalues above that method's valence band, aligned by the far atoms with no charge correction. They're among the ten bands on either side of the last filled one, less those that spread over the cell. Without spin or spin–orbit coupling each holds two electrons. HSE06's solid reservoirs have r²SCAN+rVV10's cells, which are scaled to its own minimum unless they hold layers, chains or molecules. In a limit that is rich in one of the host's elements, the monolayer sets the other's, and no further compound is considered. A method in which the monolayer is unstable against its elements has no such limits. Heights count from the bent sheet, and nearest atoms are in Å from the defect's middle, with z along the normal. Moments are Hirshfeld's. A small v is a vacancy.", "notes": ["HSE06 suits metals poorly, so its formation energies that rest on metallic Pt are less sure, though the levels don't rest on that. In HSE06, r²SCAN+rVV10 and rev-vdW-DF2 that metal has a cohesion of about 4.9, 6.1 and 5.9 eV an atom.", "The functionals differ over magnetic metals, and HSE06 suits them least, so formation energies from metallic Cr are less sure, though the levels don't rest on that. In HSE06, r²SCAN+rVV10 and rev-vdW-DF2 that metal has 3.2, 2.4 and 0.7 μB, and a cohesion of 2.8, 3.7 and 4.3 eV an atom.", "Cr_i(0) has another spin within 0.05 eV in HSE06, so its spin is undecided.", "Cr_i(0) has opposed moments in HSE06, which favours them, so it may be a broken-symmetry stand-in for the true spin state. Its largest moment is 3.0 μB there, and 2.9 in r²SCAN+rVV10.", "Cr_i(-1) is counted, in r²SCAN+rVV10 and the runs that start from it, with a net spin of 5 μB (but nearer 3 with spin–orbit coupling, where it's free).", "Cr_i(-1) has another spin within 0.05 eV in HSE06, so its spin is undecided.", "Cr_i(-1) has opposed moments in HSE06, which favours them, so it may be a broken-symmetry stand-in for the true spin state. Its largest moment is 3.6 μB there, and 3.4 in r²SCAN+rVV10.", "In r²SCAN+rVV10 the level to the charge +2 lies well inside the valence band, and isn't listed.", "In HSE06 the level to the charge -2 lies well inside the conduction band, and isn't listed."], "host_values": {"lattice_constants_Å": {"HSE06": [3.692], "r²SCAN+rVV10": [3.684], "rev-vdW-DF2": [3.719]}, "bonds_in_HSE06_Å": {"Pt–Se": [2.5]}, "band_gap_eV": {"HSE06": 1.98, "screened hybrid": 2.47, "r²SCAN+rVV10": 1.57, "rev-vdW-DF2": 1.3, "r²SCAN+rVV10 with spin–orbit coupling": 1.4, "G₀W₀ from r²SCAN, on HSE06's structure": 2.35}, "valence_band_from_the_vacuum_eV": {"HSE06": -6.13, "screened hybrid": -6.44, "r²SCAN+rVV10": -5.95, "rev-vdW-DF2": -5.86, "r²SCAN+rVV10 with spin–orbit coupling": -5.75}, "static_screening_length_in_r²SCAN+rVV10_Å": 45.9, "formation_energy_eV_per_formula_unit": {"HSE06": -1.55, "r²SCAN+rVV10": -1.06, "rev-vdW-DF2": -0.88}}, "formation_energy_when_neutral_eV": {"from bcc Cr": {"HSE06": 1.13, "r²SCAN+rVV10": 1.18, "rev-vdW-DF2": 1.58}}, "energy_released_as_the_free_neutral_atom_joins_the_sheet_eV": {"HSE06": 1.67, "r²SCAN+rVV10": 2.57, "rev-vdW-DF2": 2.76}, "charge_with_the_Fermi_level_at_mid_gap": {"HSE06": "0", "screened hybrid": "0", "r²SCAN+rVV10": "0", "rev-vdW-DF2": "0"}, "charges_stable_within_the_gap": {"HSE06": [1, 0, -1], "screened hybrid": [1, 0, -1]}, "charge_transition_levels": [{"transition": "(+1/0)", "from_the_vacuum_eV": {"HSE06": -5.77, "screened hybrid": -5.75, "r²SCAN+rVV10": -5.69, "rev-vdW-DF2": -5.71, "r²SCAN+rVV10 with spin–orbit coupling": -5.67}, "above_the_valence_band_eV": {"HSE06": 0.37, "screened hybrid": 0.69, "r²SCAN+rVV10": 0.26, "rev-vdW-DF2": 0.15, "r²SCAN+rVV10 with spin–orbit coupling": 0.08}, "below_the_conduction_band_eV": {"HSE06": 1.61, "screened hybrid": 1.78, "r²SCAN+rVV10": 1.31, "rev-vdW-DF2": 1.15, "r²SCAN+rVV10 with spin–orbit coupling": 1.32}}, {"transition": "(0/-1)", "caution": "Some of these results are doubtful; see the notes after them.", "from_the_vacuum_eV": {"HSE06": -4.49, "screened hybrid": -4.36, "r²SCAN+rVV10": -4.26, "rev-vdW-DF2": -4.23, "r²SCAN+rVV10 with spin–orbit coupling": -4.3}, "above_the_valence_band_eV": {"HSE06": 1.64, "screened hybrid": 2.08, "r²SCAN+rVV10": 1.69, "rev-vdW-DF2": 1.63, "r²SCAN+rVV10 with spin–orbit coupling": 1.46}, "below_the_conduction_band_eV": {"HSE06": 0.34, "screened hybrid": 0.39, "r²SCAN+rVV10": -0.12, "rev-vdW-DF2": -0.33, "r²SCAN+rVV10 with spin–orbit coupling": -0.06}, "notes_on_the_results": {"caution": ["At the charge -1, r²SCAN+rVV10 has another shape or spin than HSE06, and rev-vdW-DF2 starts from that. At the charge -1 the same atoms were 0.3 eV lower as another defect, in HSE06, which isn't counted."]}}], "agreement_of_the_methods": "HSE06, r²SCAN+rVV10 and rev-vdW-DF2 agree on the sign of the formation energy from the elements, and span 0.45 eV, or 28% of the largest. HSE06, screened hybrid, r²SCAN+rVV10 and rev-vdW-DF2 agree on its charge at mid-gap. From the vacuum, the 4 functionals' (+1/0) levels span 0.08 eV, or 4% of HSE06's gap. From the vacuum, the 4 functionals' (0/-1) levels span 0.26 eV, or 13% of HSE06's gap.", "states": [{"charge": 1, "method": "HSE06", "net_spin_μB": 3, "structure": "One Pt lies 1.81 Å along the normal and 0.36 Å sideways from a site of Pt, with 3 Se at 2.35, 2.43 and 2.46 Å and 1 Cr at 2.45 Å. From it, that site's other neighbours are 3 Se at 3.69, 3.84 and 4.50 Å. One Cr lies 0.53 Å along the normal and 0.32 Å sideways from a site of Pt, with 5 Se at 2.43, 2.48 (×2), 2.79 and 2.94 Å and 1 Pt at 2.45 Å. The sheet bends by 0.2 Å across the cell.", "largest_moments_μB": ["Cr 3.10", "Se -0.10", "Se -0.09", "Se -0.06", "Pt 0.06"], "Bader_charges_e": ["Pt -0.13", "Cr +1.25"], "one_electron_levels_in_the_gap_eV": {"HSE06": ["1.03: up, empty, 56% on Se, 42% on Pt", "1.79: up, empty, 39% on Cr, 38% on Se, 23% on Pt", "1.94: up, empty, 52% on Se, 26% on Pt, 22% on Cr", "1.02: down, empty, 54% on Se, 44% on Pt"], "r²SCAN+rVV10 with spin–orbit coupling": ["0.50 (×2): empty", "1.19: empty", "1.33 (×2): empty", "1.36: empty"]}, "charge_correction_eV": 0.73, "nearest_atoms": ["Pt 0.31 -0.09 1.86", "Cr -0.31 0.09 -0.50", "Se 2.17 -1.53 1.85", "Se -2.14 1.15 -1.70", "Se -0.21 2.26 1.48", "Se -1.91 -1.06 1.47", "Se 1.85 0.97 -1.32", "Se 0.03 -2.23 -1.32", "Pt -3.68 -0.01 -0.07", "Pt -1.94 3.13 -0.13", "Pt -1.81 -3.20 0.08", "Pt 1.75 3.08 0.06", "Pt 3.60 -0.12 0.15", "Pt 1.85 -3.30 0.09"], "next_states_found": [{"higher_by_eV": {"HSE06": 0.07}, "net_spin_μB": 1, "structure": "One Pt lies 2.14 Å along the normal and 0.21 Å sideways from a site of Pt, with 3 Se at 2.37 and 2.48 (×2) Å and 1 Cr at 2.54 Å. From it, that site's other neighbours are 3 Se at 4.00 (×2) and 4.60 Å. One Cr lies 0.33 Å along the normal and 0.34 Å sideways from a site of Pt, with 5 Se at 2.42, 2.51 (×2) and 2.76 (×2) Å and 1 Pt at 2.54 Å. Its moments are opposed (a broken-symmetry state), so this isn't a true gap between multiplets."}, {"higher_by_eV": {"HSE06": 0.12}, "net_spin_μB": 5, "structure": "One Pt lies 2.12 Å along the normal and 0.17 Å sideways from a site of Pt, with 3 Se at 2.38 and 2.48 (×2) Å and 1 Cr at 2.51 Å. From it, that site's other neighbours are 3 Se at 4.03 (×2) and 4.50 Å. One Cr lies 0.35 Å along the normal and 0.25 Å sideways from a site of Pt, with 5 Se at 2.43, 2.48 (×2) and 2.83 (×2) Å and 1 Pt at 2.51 Å."}]}, {"charge": 0, "method": "HSE06", "net_spin_μB": 2, "structure": "One Pt lies 1.90 Å along the normal and 0.42 Å sideways from a site of Pt, with 3 Se at 2.36, 2.44 and 2.58 Å and 1 Cr at 2.44 Å. From it, that site's other neighbours are 3 Se at 3.67, 3.94 and 4.52 Å. One Cr lies 0.41 Å along the normal and 0.32 Å sideways from a site of Pt, with 5 Se at 2.43, 2.48, 2.50, 2.64 and 2.97 Å and 1 Pt at 2.44 Å. The sheet bends by 0.2 Å across the cell.", "largest_moments_μB": ["Cr 3.05", "Pt -0.39", "Se -0.16", "Se -0.10", "Se -0.10", "Se -0.07", "Se -0.06"], "Bader_charges_e": ["Pt -0.19", "Cr +1.26"], "one_electron_levels_in_the_gap_eV": {"HSE06": ["0.29: up, filled, 67% on Se, 31% on Pt", "1.40: up, empty, 50% on Se, 46% on Pt", "0.25: down, filled, 70% on Se, 29% on Pt", "0.43: down, filled, 62% on Se, 36% on Pt"], "r²SCAN+rVV10 with spin–orbit coupling": ["0.02: filled", "0.14 (×2): filled", "0.36: filled", "0.81: empty", "1.36: empty"]}, "nearest_atoms": ["Pt 0.35 -0.04 1.97", "Cr -0.35 0.04 -0.36", "Se 2.18 -1.51 1.79", "Se -2.13 1.11 -1.63", "Se -0.19 2.31 1.54", "Se 1.81 0.94 -1.25", "Se 0.00 -2.24 -1.27", "Se -1.92 -1.13 1.41", "Pt -3.73 -0.06 -0.07", "Pt -1.95 3.10 -0.08", "Pt -1.86 -3.26 0.05", "Pt 1.74 3.07 0.08", "Pt 3.60 -0.15 0.16", "Pt 1.81 -3.33 0.11"], "next_states_found": [{"higher_by_eV": {"HSE06": 0.02}, "net_spin_μB": 4, "structure": "One Pt lies 1.91 Å along the normal and 0.41 Å sideways from a site of Pt, with 3 Se at 2.36, 2.45 and 2.59 Å and 1 Cr at 2.42 Å. From it, that site's other neighbours are 3 Se at 3.70, 3.94 and 4.49 Å. One Cr lies 0.40 Å along the normal and 0.27 Å sideways from a site of Pt, with 1 Pt at 2.42 Å and 5 Se at 2.44, 2.48 (×2), 2.67 and 2.95 Å. The sheet bends by 0.1 Å across the cell."}, {"higher_by_eV": {"HSE06": 0.25}, "net_spin_μB": 4, "structure": "One Pt lies 1.53 Å along the normal and 0.34 Å sideways from a site of Pt, with 3 Se at 2.37 (×2) and 2.41 Å and 1 Cr at 2.62 Å. From it, that site's other neighbours are 3 Se at 3.49 and 4.11 (×2) Å. One Cr lies 1.02 Å along the normal and 0.25 Å sideways from a site of Pt, with 4 Se at 2.48 (×2), 2.51 and 2.99 Å and 1 Pt at 2.62 Å."}]}, {"charge": -1, "method": "HSE06", "net_spin_μB": 3, "structure": "One Pt lies 1.72 Å along the normal and 0.40 Å sideways from a site of Pt, with 3 Se at 2.38 (×2) and 2.52 Å and 1 Cr at 2.59 Å. From it, that site's other neighbours are 3 Se at 3.59 and 4.21 (×2) Å. One Cr lies 0.77 Å along the normal and 0.24 Å sideways from a site of Pt, with 4 Se at 2.49 (×2), 2.52 and 2.72 Å and 1 Pt at 2.59 Å.", "largest_moments_μB": ["Cr 3.62", "Pt -0.34", "Se -0.12", "Se -0.05"], "Bader_charges_e": ["Pt -0.19", "Cr +1.12"], "one_electron_levels_in_the_gap_eV": {"HSE06": ["0.04: up, filled, 66% on Se, 22% on Pt, 12% on Cr", "0.24: up, filled, 57% on Se, 27% on Pt, 16% on Cr", "0.58: up, filled, 40% on Cr, 38% on Se, 23% on Pt", "0.69: up, filled, 56% on Se, 26% on Cr, 18% on Pt", "1.70: up, empty, 49% on Se, 47% on Pt", "0.41: down, filled, 69% on Se, 30% on Pt", "0.75: down, filled, 57% on Se, 41% on Pt"], "r²SCAN+rVV10 with spin–orbit coupling": ["0.02 (×2): filled", "0.24: filled", "0.30: filled", "0.62: filled", "0.81: filled", "0.87: filled", "1.10: empty"]}, "charge_correction_eV": 0.78, "nearest_atoms": ["Pt 0.00 -0.32 1.72", "Cr 0.00 0.32 -0.79", "Se 2.24 -1.08 1.59", "Se -2.25 -1.08 1.59", "Se 0.00 2.15 1.23", "Se 2.21 1.19 -1.54", "Se -2.21 1.19 -1.53", "Se 0.00 -2.13 -1.37", "Pt 1.88 3.22 -0.09", "Pt -1.88 3.21 -0.09", "Pt 1.87 -3.06 0.05", "Pt -1.87 -3.06 0.05", "Pt 3.80 0.08 0.02", "Pt -3.80 0.08 0.02", "Se 0.00 -4.11 1.33"], "next_states_found": [{"higher_by_eV": {"HSE06": 0.03}, "net_spin_μB": 5, "structure": "One Pt lies 1.71 Å along the normal and 0.35 Å sideways from a site of Pt, with 3 Se at 2.38 (×2) and 2.49 Å and 1 Cr at 2.58 Å. From it, that site's other neighbours are 3 Se at 3.62 and 4.19 (×2) Å. One Cr lies 0.80 Å along the normal and 0.20 Å sideways from a site of Pt, with 4 Se at 2.49 (×3) and 2.81 Å and 1 Pt at 2.58 Å."}]}], "lowest_neutral_shapes_of_the_search": [{"method": "r²SCAN+rVV10, roughly, in the small cell", "above_the_lowest_eV": 0.0, "net_spin_μB": 2, "structure": "One Pt lies 1.86 Å along the normal and 0.42 Å sideways from a site of Pt, with 3 Se at 2.35, 2.42 and 2.56 Å and 1 Cr at 2.44 Å. From it, that site's other neighbours are 3 Se at 3.60, 3.91 and 4.50 Å. One Cr lies 0.44 Å along the normal and 0.38 Å sideways from a site of Pt, with 5 Se at 2.40, 2.45, 2.49, 2.64 and 3.04 Å and 1 Pt at 2.44 Å."}, {"method": "r²SCAN+rVV10, roughly, in the small cell", "above_the_lowest_eV": 0.56, "net_spin_μB": 4, "structure": "One Pt lies 1.63 Å along the normal and 1.05 Å sideways from a site of Pt, with 3 Se at 2.37 (×2) and 2.76 Å and 1 Cr at 2.43 Å. From it, that site's other neighbours are 3 Se at 3.41, 4.27 and 4.34 Å. One Cr lies 0.22 Å along the normal and 0.48 Å sideways from a site of Pt, with 4 Se at 2.40 (×2), 2.42 and 2.56 Å and 1 Pt at 2.43 Å. The sheet bends by 0.1 Å across the cell."}, {"method": "r²SCAN+rVV10, roughly, in the small cell", "above_the_lowest_eV": 0.64, "net_spin_μB": 4, "structure": "One Cr lies 1.01 Å from the sheet's middle plane, in a hollow, with 4 Se at 2.38 (×2), 2.54 and 2.75 Å and 3 Pt at 2.59 and 2.70 (×2) Å. Of the host's atoms, these have drawn apart: Pt–Se from 2.51 to 3.75 Å (×2). The sheet bends by 0.1 Å across the cell."}, {"method": "r²SCAN+rVV10, roughly, in the small cell", "above_the_lowest_eV": 0.72, "net_spin_μB": 6, "structure": "One Pt lies 1.78 Å along the normal and 0.08 Å sideways from a site of Pt, with 3 Se at 2.38 (×2) and 2.41 Å and 1 Cr at 2.58 Å. From it, that site's other neighbours are 3 Se at 3.83, 4.11 and 4.13 Å. One Cr lies 0.78 Å along the normal and 0.20 Å sideways from a site of Pt, with 4 Se at 2.45 (×3) and 3.07 Å and 1 Pt at 2.58 Å."}], "run_times": ["r²SCAN+rVV10 single point in our DFT code (36 atoms): 16 s on 4 vCPUs (AMD EPYC).", "r²SCAN+rVV10 rough relaxations of the search, up to eight in turn, in our DFT code, 20 runs (37 atoms): 174 to 1,934 s each on 4 vCPUs (AMD EPYC 9755).", "relaxations with a learned potential, and not DFT (37 atoms): 10 s on one shared H100.", "r²SCAN+rVV10 single point in our DFT code, 6 runs (75 to 76 atoms): 33 to 218 s each on 16 vCPUs (AMD EPYC, AMD EPYC 9755).", "r²SCAN+rVV10 relaxation in our DFT code, 14 runs (76 atoms): 229 to 707 s each on 16 vCPUs (AMD EPYC 9755, Intel Xeon 6975P-C, Intel Xeon Platinum 8488C).", "HSE06 single point in our DFT code (75 atoms): 15 s on one H200.", "HSE06 relaxation in our DFT code, 18 runs (76 atoms): 16 to 31 s each on one H100.", "HSE06 search for a lower electronic state in our DFT code, 5 runs (76 atoms): 35 to 50 s each on one H100.", "r²SCAN+rVV10 search for a lower electronic state in our DFT code, 4 runs (76 atoms): 372 to 567 s each on 16 vCPUs (AMD EPYC 9755, Intel Xeon Platinum 8375C).", "screened hybrid single point in our DFT code (75 atoms): 23 s on one H200.", "screened hybrid single point with a search for a lower electronic state in our DFT code, 4 runs (76 atoms): 90 to 97 s each on one H100.", "rev-vdW-DF2 single point in our DFT code (75 atoms): 21 s on 16 vCPUs (AMD EPYC).", "rev-vdW-DF2 relaxation with a search for a lower electronic state in our DFT code, 4 runs (76 atoms): 169 to 428 s each on 16 vCPUs (AMD EPYC 9755, Intel Xeon 6975P-C).", "r²SCAN+rVV10 spin–orbit single point in our DFT code (75 atoms): 12 s on one H100.", "r²SCAN+rVV10 spin–orbit single point with a search for a lower electronic state in our DFT code, 4 runs (76 atoms): 33 to 107 s each on one H100."]}